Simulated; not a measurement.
{"formula": "Ba3BiFe2O8", "space_group": "P-3m1", "property": "effective masses", "method": {"name": "r²SCAN+U without spin–orbit coupling or phonons, as the bare bands' conductivity masses, averaged over each edge's carriers at 300 K", "program": "The DFT code and BoltzTraP2 26.3.1"}, "notes": ["A carrier's mass is the harmonic mean over directions.", "The distance to the next band is the least at one k-point, among the states within 0.1 eV of the edge.", "The moments are held in their order, which a real crystal may have lost at 300 K. Another order, even of nearly the same energy, can halve or double a heavy mass.", "These masses can depend strongly on the U, and with the same U two codes differed by a quarter in one of our tests. Real carriers in such a crystal may hop as small polarons, which are left out.", "The remaining notes are on the crystal's structure and ground state.", "In our tests on oxides, the gap in r²SCAN with a U missed measured ones by 0.5 eV on average, and was about as often too wide as too narrow.", "r²SCAN+U can choose the wrong magnetic order, or give one to a crystal that really has none."], "caution": "Some of these results are doubtful; see the notes after them.", "structure": {"cell": {"a": 5.978, "c": 7.561}, "sites": [["Ba", "1a", 0, 0, 0], ["Ba", "2d", "1/3", "2/3", 0.3421], ["Bi", "1b", 0, 0, 0.5], ["Fe", "2d", "1/3", "2/3", 0.7898], ["O", "2d", "1/3", "2/3", 0.0252], ["O", "6i", 0.1686, 0.8314, 0.6829]], "relaxed_in": "r²SCAN+U (U = 2.5 eV on Fe)", "starting_structure": "a calculated one from the Alexandria database"}, "values": {"electron_mass_mₑ": 1.0, "electron_masses_by_direction_mₑ": {"in the ab plane": 0.7, "along c": 10}, "electron_density_of_states_mass_mₑ": 1.1, "effective_density_of_conduction_states_at_300_K_per_cm3": 2.9e+19, "distance_to_the_next_conduction_band_of_its_spin_eV": 2.03, "hole_mass_mₑ": 26, "hole_masses_by_direction_mₑ": {"in the ab plane": 22, "along c": 46}, "hole_density_of_states_mass_mₑ": 22, "effective_density_of_valence_states_at_300_K_per_cm3": 2.6e+21, "distance_to_the_next_valence_band_of_its_spin_eV": 0.0}, "ground_state": {"method": "r²SCAN+U", "program": "dft", "energy_above_hull_meV_per_atom": 74, "magnetic_order": "antiferromagnetic"}, "notes_on_the_results": {"notes": ["Two bands of one spin meet at the valence top, to within 5 meV.", "HSE06 puts a band edge in another valley, so the masses may differ from these.", "The magnetic cell is twice as large as the crystal's primitive cell. That folds the bands, so the next band can be the same one, brought from another wavevector."], "on_the_method": {"known_error": "We have no test on magnets or on bands as narrow as its holes', whose masses depend strongly on the functional and the U, and whose real carriers often hop as small polarons."}}, "run_times": {"this_property": ["r²SCAN+U single point with band energies, 6 runs (28 atoms, 144 k-points, spin-polarised): from 15 s (bands at 1 k-point) to 3.8 min (bands at 320 k-points) on 16 vCPUs, summing to 10 min.", "BoltzTraP2, band interpolation and Boltzmann transport (28 atoms, 14 bands, 193 irreducible k-points): 4 s on 4 vCPUs (AMD EPYC).", "Together these used 2.8 vCPU-hours."]}}